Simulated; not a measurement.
{"formula": "CaSeO4·2H2O", "space_group": "C2/c", "property": "refractive index and optical absorption", "method": {"name": "r²SCAN+rVV10 by independent particles, moved to HSE06's gap, without excitons, local fields, phonons or spin–orbit coupling", "program": "dft", "known_error": "In our tests on 54 crystals with direct gaps over 1.2 eV, it missed the refractive index measured below the gap by 3% on average, while Abbe numbers were about a quarter too high, and absorption near the edge was often only half the measured."}, "notes": ["Local fields would lower the index and the absorption most for light polarised perpendicular to its layers. In our tests on four layered semiconductors, that index less the one within the layers was 0.2 to 0.6 too high, so a large birefringence may be half the real one, and a small one many times too small or of the wrong sign.", "The onsets share the error of HSE06's gap. In our tests on 19 crystals other than halides to which it gave over 6 eV, HSE06 missed the measured gap, mostly an edge of absorption, by 0.65 eV on average, and was usually too narrow.", "The remaining notes are on the crystal's structure and ground state.", "The gap in r²SCAN+rVV10 is typically 20 to 30% too narrow, by our tests."], "structure": {"cell": {"a": 6.472, "b": 15.383, "c": 5.78, "beta": 116.8}, "sites": [["Ca", "4e", 0, 0.1678, 0.25], ["H", "8f", 0.2447, 0.0038, 0.574], ["H", "8f", 0.2443, 0.4154, 0.2575], ["Se", "4e", 0, 0.6707, 0.25], ["O", "8f", 0.1, 0.2691, 0.5884], ["O", "8f", 0.2227, 0.0666, 0.567], ["O", "8f", 0.2253, 0.3882, 0.9417]], "relaxed_in": "r²SCAN+rVV10", "starting_structure": "a calculated one from the Materials Project"}, "values": {"refractive_index_at_long_wavelengths": 1.61, "electronic_permittivity": 2.59, "refractive_index_at_589_nm": 1.62, "refractive_index_at_589_nm_by_polarisation": {"at 40° from c": 1.62, "along b": 1.62, "at 13° from a": 1.64}, "birefringence_at_long_wavelengths": 0.02, "birefringence_at_589_nm": 0.022, "abbe_number": 63, "onset_of_direct_absorption_at_1_per_μm_eV": 6.5, "onset_above_band_gap_eV": 0.08, "onset_of_direct_absorption_at_10_per_μm_eV": 7.37, "direct_absorption_at_589_nm_per_μm": 0, "efficiency_of_an_ideal_solar_cell_0.5_μm_thick_by_direct_absorption_percent": 0.0}, "ground_state": {"method": "r²SCAN+rVV10", "program": "dft", "energy_above_hull_meV_per_atom": 3, "magnetic_order": "none"}, "notes_on_the_results": {"notes": ["Every transition is moved up by 1.45 eV, which makes the least direct gap 6.42 eV, as in HSE06. That is also its band gap.", "The transition across r²SCAN+rVV10's least direct gap, at Γ, is weak: its Kane energy 2|p|²/m is 0.96 eV, as a mean over polarisations. The first transition at that point whose mean Kane energy is 1 eV or more lies 0.93 eV higher.", "Some polarisation reaches 1 per μm at 6.43 eV, and at 7.16 eV all of them do, a spread of 0.73 eV. The first polarisation lies at 6° from a and the last at 39° from c, 83° apart.", "Up to 13 eV, the mean ε₂, smoothed, has peaks of 1.8 at 8.7 eV, 3.2 at 10.0 eV and 3.0 at 12.2 eV."]}, "run_times": {"this_property": ["HSE06 single point with band energies (24 atoms, 24 k-points, bands at 3 k-points): 17 s on 16 vCPUs (AMD EPYC).", "r²SCAN+rVV10 single point with independent-particle optics, 2 runs (24 atoms, 72 k-points): 12 s (1 k-point for the optics, 51 empty bands) and 1.9 min (71 empty bands) on 16 vCPUs (AMD EPYC).", "Together these used 39 vCPU-minutes."]}}